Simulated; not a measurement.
{"formula": "BaAl2Ti2O8", "space_group": "P-3", "property": "Seebeck coefficient against doping and temperature", "of": {"carriers": "holes"}, "method": {"name": "Boltzmann equation at a constant relaxation time, on HSE06's bands with spin–orbit coupling, as our own script fitted them to its levels and r²SCAN's", "program": "The DFT code and BoltzTraP2 26.3.1", "known_error": "In our only tests with gaps over 1 eV in r²SCAN, on three oxides and TiCoSb, whose gaps reach 2.2 eV, it fell short of all 14 measured coefficients, typically by a third."}, "notes": ["BoltzTraP2 interpolated the bands from 172 k-points that symmetry leaves distinct, and misses further points near the edges by about 1 meV.", "Each mass is that of one parabolic band with as many holes and the same conductivity or Seebeck coefficient.", "The values without an axis are for grains of all orientations side by side.", "While one sign of carrier conducts, the coefficient depends on how the relaxation time changes with energy, and not on its length. The second set of values has scattering in proportion to the density of states, which in doped crystals missed measurements by more, nearly always falling short, and sometimes had the wrong sign.", "Doping only moves the Fermi level in the static crystal's bands, which is crude at 10²¹ per cm³. Phonon drag and polarons are left out, and whether the crystal can be so doped or so heated isn't calculated.", "The remaining notes are on the crystal's structure and ground state.", "In a wide-gap oxide of Ti, V, Nb, Ta, Mo or W, the gap in r²SCAN is typically 0 to 15% below the measured edge of absorption, by our tests."], "caution": "Some of these results are doubtful; see the notes after them.", "structure": {"cell": {"a": 5.543, "c": 7.996}, "sites": [["Ba", "1a", 0, 0, 0], ["Al", "2d", "1/3", "2/3", 0.2791], ["Ti", "2d", "1/3", "2/3", 0.716], ["O", "2d", "1/3", "2/3", 0.4961], ["O", "6g", 0.0062, 0.4122, 0.2012]], "relaxed_in": "r²SCAN", "starting_structure": "a calculated one, made by putting other elements into a structure from the Materials Project or the Crystallography Open Database and relaxing it with the learned potential PET-OMat"}, "values": {"net_doping_per_cm3": [1e+18, 1e+19, 1e+20, 1e+21], "seebeck_coefficient_microvolt_per_K": {"300 K": [782, 584, 386, 194], "600 K": [849, 650, 452, 255], "900 K": [877, 679, 480, 282]}, "seebeck_coefficient_with_scattering_by_density_of_states_microvolt_per_K": {"300 K": [734, 536, 339, 156], "600 K": [815, 616, 418, 223], "900 K": [856, 657, 459, 262]}, "seebeck_coefficient_by_axis_microvolt_per_K": {"a": {"300 K": [744, 545, 348, 154], "600 K": [820, 622, 424, 229], "900 K": [870, 671, 473, 277]}, "c": {"300 K": [798, 599, 401, 208], "600 K": [857, 658, 460, 261], "900 K": [879, 681, 482, 283]}}, "conductivity_over_relaxation_time_1e18_per_ohm_m_s": {"300 K": [0.0059, 0.059, 0.58, 5.5], "600 K": [0.0045, 0.045, 0.45, 4.4], "900 K": [0.0036, 0.036, 0.36, 3.4]}, "conductivity_over_relaxation_time_by_axis_1e18_per_ohm_m_s": {"a": {"300 K": [0.0026, 0.026, 0.25, 2.1], "600 K": [0.0015, 0.015, 0.15, 1.4], "900 K": [0.0011, 0.011, 0.11, 1.0]}, "c": {"300 K": [0.012, 0.12, 1.2, 12], "600 K": [0.011, 0.11, 1.1, 10], "900 K": [0.0086, 0.086, 0.85, 8.3]}}, "fermi_level_below_the_valence_band_top_eV": {"300 K": [-0.18, -0.12, -0.06, 0.01], "600 K": [-0.41, -0.29, -0.17, -0.04], "900 K": [-0.65, -0.48, -0.3, -0.11]}, "conductivity_mass_in_electron_masses": {"300 K": [4.8, 4.8, 4.8, 5.1], "600 K": [6.2, 6.2, 6.2, 6.5], "900 K": [7.9, 7.9, 7.9, 8.2]}, "seebeck_mass_in_electron_masses": {"300 K": [9.3, 9.3, 9.3, 9.2], "600 K": [7.8, 7.8, 7.8, 7.6], "900 K": [6.5, 6.5, 6.5, 6.3]}, "highest_power_factor_over_relaxation_time_1e10_W_per_m_K2_s": {"300 K": 21, "600 K": 28, "900 K": 27}, "doping_at_that_power_factor_per_cm3": {"300 K": 1e+21, "600 K": 1e+21, "900 K": 1e+21}, "seebeck_coefficient_at_that_power_factor_microvolt_per_K": {"300 K": 194, "600 K": 255, "900 K": 282}, "gap_of_these_bands_eV": 6.59}, "ground_state": {"method": "r²SCAN", "program": "dft", "energy_above_hull_meV_per_atom": 60, "magnetic_order": "none"}, "notes_on_the_results": {"notes": ["The bands are r²SCAN's, corrected by a fit to HSE06's own levels at 72 k-points. Near the edges the fit misses a point that is left out of it by about 18 meV, on average.", "The bands have a gap of 6.59 eV, against a gap of 5.29 eV in r²SCAN with spin–orbit coupling.", "Within 0.3 eV of their top, the valence bands have maxima at L (3 valleys), at A (one valley, 0.09 eV lower), at a point near k = (0.33, 0.33, 0.42) (2 valleys, 0.12 eV lower) and at L (one valley, 0.26 eV lower). Here k is in the reciprocal axes of the conventional cell. Near the conduction band's bottom the fit misses one of HSE06's own levels by 120 meV. Valleys with a barrier of under 15 meV between them count as one.", "The highest power factor is sought among the dopings of 10¹⁷ to 10²¹ per cm³ that give the coefficient the carriers' own sign, and leave the Fermi level within 0.5 eV of the gap. At 300, 600 and 900 K it is still rising at one of those limits."]}, "run_times": {"this_property": ["r²SCAN+SOC single point with band energies, 5 runs (13 atoms, 48 k-points): from 11 s (bands at 6 k-points) to 27 s (bands at 74 k-points) on 16 vCPUs, summing to 82 s.", "Gaussian-process model of a hybrid's correction to the bands, 4 runs: 2 to 4 s each on 4 vCPUs (AMD EPYC), summing to 10 s.", "HSE06+SOC single point with band energies, 3 runs (13 atoms, 18 k-points, light settings): from 66 s (bands at 20 k-points) to 3.5 min (bands at 26 k-points) on 16 vCPUs, summing to 7.8 min.", "BoltzTraP2, band interpolation and Boltzmann transport (13 atoms, 20 bands, 172 irreducible k-points): 7 s on 4 vCPUs (AMD EPYC).", "BoltzTraP2, band interpolation and search for valleys (13 atoms, 20 bands, 172 irreducible k-points): 3 s on 4 vCPUs (AMD EPYC).", "Together these used 2.5 vCPU-hours."]}}